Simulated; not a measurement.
{"formula": "WTeO6", "space_group": "R-3", "property": "phonon spectrum", "method": {"name": "harmonic phonons by finite displacements in r²SCAN", "program": "The DFT code for the forces and phonopy 4.13 for the interpolation, with our own scripts for the force constants and sums", "known_error": "In our tests of r²SCAN on insulators without moments, the highest optical frequency at Γ, without any longitudinal shift, was typically 1.3% from the measured one (91 crystals) and the entropy at 298 K 1.2% (62), with nine in ten within about 6 and 4%, but one soft polar mode was 30% too low."}, "notes": ["The force constants are from frozen waves at 4 distinct wavevectors, on a superlattice that is at least 10 Å across.", "The LO–TO splitting is from Born charges and ε∞ found by perturbation theory with r²SCAN.", "The sums over the modes are given whether or not the crystal survives to each temperature, and leave out anharmonicity and thermal expansion.", "An instability between the calculated wavevectors could be missed, as could a weak one to a uniform strain.", "The Debye temperature is that of a Debye spectrum with the same mean frequency, and can lie far from the usual one, which rests on the sound waves.", "The dispersion's lines are in the reciprocal axes of the conventional cell, and run from Γ up to the wave that doubles the primitive cell. A point with * is interpolated, which is least sure for the lowest branches, and can make a real mode imaginary. At ζ = 0 the longitudinal modes have their shift for that direction.", "Wavevectors q are in the reciprocal axes of the conventional cell.", "The values leave out spin–orbit coupling.", "The remaining notes are on the crystal's structure and ground state.", "The gap in r²SCAN is typically 20 to 30% too narrow, by our tests."], "values": {"has_imaginary_modes": false, "highest_frequency_cm-1": 983, "optical_frequencies_at_gamma_cm-1": [182, 182, 191, 191, 205, 261, 262, 262, 284, 399, 399, 405, 431, 450, 450, 681, 681, 687, 707, 707, 974], "frequencies_at_zone_boundary_cm-1": {"q = (0, 1/2, 1)": [70, 73, 90, 198, 205, 206, 226, 265, 294, 303, 328, 351, 362, 384, 427, 453, 457, 487, 680, 686, 689, 700, 900, 965], "q = (1/2, 0, 1/2)": [132, 149, 155, 181, 184, 223, 232, 256, 263, 298, 321, 362, 372, 382, 404, 429, 450, 480, 584, 610, 738, 754, 910, 981], "q = (0, 0, 3/2)": [144, 144, 178, 178, 186, 222, 249, 249, 281, 281, 312, 346, 402, 402, 429, 431, 431, 439, 611, 611, 755, 755, 910, 983]}, "dispersion_cm-1": {"(ζ, 0, 0)": {"ζ = 0": [0, 0, 0, 182, 191, 191, 205, 256, 261, 262, 284, 301, 399, 405, 431, 450, 450, 470, 681, 681, 687, 707, 921, 974], "ζ = 3/8*": [105, 108, 150, 182, 193, 218, 223, 252, 256, 291, 321, 334, 375, 398, 406, 443, 456, 480, 602, 633, 730, 737, 911, 981], "ζ = 3/4*": [83, 145, 164, 184, 195, 215, 239, 265, 279, 293, 314, 343, 370, 398, 416, 433, 452, 469, 611, 672, 680, 761, 913, 975], "ζ = 9/8*": [105, 118, 160, 183, 188, 218, 239, 254, 274, 283, 305, 359, 381, 396, 426, 442, 443, 450, 626, 634, 738, 741, 915, 979], "ζ = 3/2": [70, 73, 90, 198, 205, 206, 226, 265, 294, 303, 328, 351, 362, 384, 427, 453, 457, 487, 680, 686, 689, 700, 900, 965]}, "(ζ, ζ, 0)": {"ζ = 0": [0, 0, 0, 182, 191, 191, 205, 256, 261, 262, 284, 301, 399, 405, 431, 450, 450, 470, 681, 681, 687, 707, 921, 974], "ζ = 1/6*": [66, 109, 119, 187, 190, 213, 231, 233, 266, 279, 311, 323, 378, 402, 415, 441, 462, 476, 606, 671, 691, 744, 915, 981], "ζ = 1/4*": [84, 145, 155, 174, 197, 219, 236, 243, 283, 294, 315, 345, 371, 389, 407, 428, 470, 479, 592, 669, 685, 751, 912, 979], "ζ = 1/3*": [91, 135, 140, 187, 200, 218, 238, 261, 286, 319, 322, 345, 367, 377, 414, 421, 473, 481, 607, 676, 683, 743, 909, 973], "ζ = 1/2": [70, 73, 90, 198, 205, 206, 226, 265, 294, 303, 328, 351, 362, 384, 427, 453, 457, 487, 680, 686, 689, 700, 900, 965]}, "(0, 0, ζ)": {"ζ = 0": [0, 0, 0, 182, 182, 191, 191, 261, 262, 262, 284, 398, 399, 399, 410, 431, 450, 450, 681, 681, 707, 707, 922, 974], "ζ = 3/8*": [48, 48, 64, 180, 180, 204, 204, 257, 265, 265, 286, 393, 396, 396, 410, 434, 449, 449, 661, 661, 723, 723, 920, 976], "ζ = 3/4*": [92, 92, 121, 182, 182, 225, 225, 247, 274, 274, 292, 377, 393, 393, 416, 439, 445, 445, 635, 635, 741, 741, 915, 979], "ζ = 9/8*": [127, 127, 165, 182, 182, 233, 242, 242, 280, 280, 303, 358, 396, 396, 424, 437, 437, 440, 617, 617, 752, 752, 912, 982], "ζ = 3/2": [144, 144, 178, 178, 186, 222, 249, 249, 281, 281, 312, 346, 402, 402, 429, 431, 431, 439, 611, 611, 755, 755, 910, 983]}}, "density_of_states": {"bin_width_cm-1": 50, "percent_of_modes": [0, 4, 6, 8, 11, 11, 8, 9, 9, 8, 0, 1, 5, 5, 6, 1, 0, 0, 4, 4]}, "mean_frequency_cm-1": 409, "mean_frequency_by_element_cm-1": {"W": 202, "Te": 263, "O": 468}, "debye_temperature_of_the_mean_frequency_K": 785, "widest_gap_cm-1": 139, "branch_groups": [{"branches": 18, "range_cm-1": [0, 487], "kinetic_energy_percent": {"O": 67, "W": 16, "Te": 16}}, {"branches": 4, "range_cm-1": [584, 761], "kinetic_energy_percent": {"O": 99}}, {"branches": 1, "range_cm-1": [900, 923], "kinetic_energy_percent": {"O": 97}}, {"branches": 1, "range_cm-1": [965, 983], "kinetic_energy_percent": {"O": 98}}], "zero_point_energy_meV_per_atom": 76.1, "vibrational_free_energy_meV_per_atom": {"50 K": 76, "100 K": 75, "200 K": 68, "298 K": 54, "600 K": -23, "1000 K": -179}, "vibrational_entropy_J_per_K_mol_atoms": {"50 K": 0.8, "100 K": 3.5, "200 K": 10.5, "298 K": 16.8, "600 K": 31.2, "1000 K": 43.2}, "isochoric_heat_capacity_J_per_K_mol_atoms": {"50 K": 1.9, "100 K": 6.5, "200 K": 13.9, "298 K": 18.0, "600 K": 22.6, "1000 K": 24.0}, "isochoric_specific_heat_at_298_K_J_per_g_K": 0.353, "mean_on_site_force_constant_N_per_m": {"W": 628, "Te": 696, "O": 259}, "rms_displacement_along_one_axis_at_298_K_Å": {"W": 0.05, "Te": 0.05, "O": 0.076}, "rms_displacement_along_one_axis_at_0_K_Å": {"W": 0.025, "Te": 0.027, "O": 0.055}, "rms_displacement_by_axis_at_298_K_Å": {"W": {"c": 0.049, "perpendicular to c": 0.051}, "Te": {"c": 0.049, "perpendicular to c": 0.05}, "O": {"c": 0.077, "perpendicular to c": 0.075}}}, "structure": {"cell": {"a": 5.069, "c": 13.114}, "sites": [["W", "3a", 0, 0, 0], ["Te", "3b", 0, 0, 0.5], ["O", "18f", 0.0003, 0.3964, 0.2504]], "relaxed_in": "r²SCAN", "starting_structure": "a calculated one from the Alexandria database"}, "ground_state": {"method": "r²SCAN", "program": "dft", "energy_above_hull_meV_per_atom": 22, "magnetic_order": "none"}, "notes_on_the_results": {"notes": ["The optical frequencies at Γ are without the shift of the longitudinal modes, which takes none above the highest.", "The zone's boundary is listed only where a wave doubles the cell. The softest mode there has 51% of its kinetic energy on W, 39% on Te and 10% on O."]}, "run_times": {"this_property": ["r²SCAN single point, 11 runs (8 atoms, 6×6×6 k-mesh): 5 to 21 s each on 4 vCPUs (AMD EPYC), summing to 3.0 min.", "r²SCAN single point, 32 runs (16 atoms, 108 k-points): 7 to 12 s each on 16 vCPUs (AMD EPYC), summing to 5.4 min.", "r²SCAN DFPT permittivity and Born charges with their ground state (8 atoms, 162 k-points, further k-points of its own for the field's response): 13 s on 16 vCPUs (AMD EPYC).", "phonopy, phonon spectrum and thermal properties from given force constants (8 atoms): 4 s on 4 vCPUs (AMD EPYC).", "phonopy, phonon density of states from given force constants (8 atoms): 2 s on 4 vCPUs (AMD EPYC).", "phonopy, phonon dispersion from given force constants (8 atoms): 1 s on 4 vCPUs (AMD EPYC).", "Together these used 1.7 vCPU-hours."]}}